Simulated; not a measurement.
{"step": "N(CH3)2* → CH3NCH2* + H*", "covered_by": "O*, 16 in the cell, or 11.8 a nm²", "face": "Mo₃Si(110)", "about": "Part of a network of reactions for the thermal atomic layer deposition of Mo3Si on itself. The slab was cut from the crystal at rev-vdW-DF2's lattice (a = 4.891 Å), and is 6.7 Å thick, with its lowest 44% of atoms held and Si outermost. In rev-vdW-DF2 it had the lowest surface energy of 15 endings of 5 low-index faces that aren't polar, each in its smallest cell, at chemical potentials midway between those of the film's equilibria with its two neighbouring solids. In rev-vdW-DF2's tests of this slab with Cl, CO and an adatom, a finer k-mesh than the energies' moved an energy of adsorption by up to 0.008 eV (0.5%), a wider cell (where the site was the same) by 0.005 eV (0.3%), and more held layers by 0.05 eV (3.1%), where the percentages are of those energies' mean size.", "method": "Plane-wave PAW DFT in our DFT code. rev-vdW-DF2 made the structures and vibrations, from starts that learned potentials proposed, and r²SCAN+rVV10, optB88-vdW and RPBE are single points on those structures. optB88-vdW is close kin to rev-vdW-DF2, so their agreement shows little. RPBE has no dispersion, so it binds large fragments too weakly, to the slab and to each other. A star marks what is adsorbed. Energies are electronic, with no zero-point energy unless they say so. PET-MAD ran with D3 dispersion. The slab is Mo48Si24, with its lowest 32 atoms held, in a cell of 1.35 nm² by 25 Å, with a dipole correction. Its k-mesh is 2×2 shifted for structures and 3×3 shifted for energies, which are extrapolated from a Gaussian smearing of 0.2 eV. Each energy had a search for lower electronic states. rev-vdW-DF2's also tested for a magnet, and the other methods have spin only where it found one. In a bond or a structure the slab's atoms are marked (s) and the layer's (l), and z is from the slab's highest atom under the layer alone. Atoms count as bonded within 1.22 times the sum of their covalent radii plus 0.1 Å, and hollows of different stacking aren't told apart. Wavenumbers are with the slab held still, so by the reduced mass the stretch of a bond to one of its atoms is too low, by up to about half where that atom is much the lighter. The layer is held still too, so the stretch of a heavy atom's bond to one of its light atoms can be several times too low. The layer's copies are spectators, and whatever the equation names is added to them. Every structure has that same count, which stay whole on the slab but are arranged anew, and its energy is taken against the layer alone, as its own search arranged it, which needn't be the lowest way. What is added can squeeze the spectators into the rest of a small cell, which can cost more than on a wide face at this coverage. Only a metal atom that is added, bare or in a complex, may bond to spectators, and not if one of its ligands is their like. Any other bond to one counts as another species, and so as another step. Whether such a layer would form, or last at a process's temperature, isn't tested here. Each reactant and product is at its lowest found, in a cell of its own with the whole layer.", "the_layer_alone_in_rev-vdW-DF2": {"copies_by_their_bonds": {"O to 2 Mo and 1 Si": 14, "O to 2 Si": 2}, "it_rebuilds_the_face": "It moves atoms of the slab by up to about 1.1 Å."}, "search": "The learned potential PET-MAD began 18 scans and 40 guesses with the bonds half made, tried tops in 64 further arrangements of the spectators, and refined the lowest. DFT tried 1 of its lowest paths, and a lower one may exist. Moves between sites, of the spectators too, are taken to be faster than the step.", "known_errors": ["Against 15 barriers of small molecules on Ru, Rh, Ir and NiAl, derived from measurements (three are those of functionals that match molecular beams, one of them RPBE), the mean absolute error was 0.41 eV (46% of the mean size) in rev-vdW-DF2, 0.50 (55%) in r²SCAN+rVV10, 0.35 (39%) in optB88-vdW and 0.16 (18%) in RPBE. On average rev-vdW-DF2 put the 7 from the gas 0.56 eV (77%) too low, the 5 splittings on the surface 0.29 eV (31%) too low and the 3 recombinations 0.28 eV (22%) too high. In rev-vdW-DF2, 29 differences between them of over 0.2 eV (0.87 on average) were 58% off, and 86% had the right sign. So rev-vdW-DF2 missed our pass mark (0.2 eV and 25%, with differences under 50% off and 85% right in sign). RPBE met it. Trends between faces are barely tested. No measured case had a halogen, a precursor or a large ligand, or was on Mo or a silicide.", "That check is of clean faces. Among spectators only two values were checked, water's binding among O on Ru and CO's barrier to burning among O on Rh (with 0.44 of a layer, against the measured 0.5), and the mean absolute error was 0.18 eV (20% of the mean size) in rev-vdW-DF2, 0.33 (37%) in r²SCAN+rVV10, 0.18 (21%) in optB88-vdW and 0.27 (30%) in RPBE. These are too few for a pass.", "A lower arrangement may exist. A fragment that is no step's reactant has seldom had such a start.", "Of 161 random states and tops on covered faces, a search twice as long from another seed found one lower by over 0.1 eV for 29 (18%), by 1.12 eV at most, and only a higher one for 25. It found one for 1 of the 2 that had none.", "In 14 random cases with no spin in the narrower cells, VASP's r²SCAN+rVV10 gave the saddles' heights over their two ends within 0.008 eV of this program's on average (1.0% of their mean size), and 0.04 eV at worst."], "outcome": "The top is a saddle that was converged on DFT's forces, with a negative curvature along its mode. DFT relaxations from its two sides gave the structures before and after it. Those could stop at 0.05 eV/Å, so either may be a shelf and no true minimum.", "top_above_the_reactants_eV": {"covered": {"rev-vdW-DF2": 1.05, "r²SCAN+rVV10": 1.03, "optB88-vdW": 1.01, "RPBE": 1.06, "range": "0.05 eV, 5% of their mean size (0.04 eV without RPBE)"}, "clean": {"rev-vdW-DF2": 0.94, "r²SCAN+rVV10": 1.01, "optB88-vdW": 1.02, "RPBE": 1.06}}, "top_above_the_products_eV": {"covered": {"rev-vdW-DF2": 1.23, "r²SCAN+rVV10": 1.53, "optB88-vdW": 1.17, "RPBE": 1.04, "range": "0.49 eV, 39% of their mean size (0.36 eV without RPBE)"}, "clean": {"rev-vdW-DF2": 0.57, "r²SCAN+rVV10": 0.6, "optB88-vdW": 0.58, "RPBE": 0.51}}, "reaction_energy_eV": {"covered": {"rev-vdW-DF2": -0.19, "r²SCAN+rVV10": -0.49, "optB88-vdW": -0.16, "RPBE": 0.02, "range": "0.51 eV, 237% of their mean size (0.33 eV without RPBE)", "signs": "too near zero to tell"}, "clean": {"rev-vdW-DF2": 0.37, "r²SCAN+rVV10": 0.41, "optB88-vdW": 0.44, "RPBE": 0.55}}, "rise_of_the_top_from_the_clean_face_eV": {"rev-vdW-DF2": -0.14, "r²SCAN+rVV10": -0.25, "optB88-vdW": -0.45, "RPBE": -0.19, "range": "0.31 eV, 120% of their mean size (0.31 eV without RPBE)", "signs": "agree"}, "rates": {"about": "By transition-state theory, at kT/h over the highest in free energy of the top and the two sides, with no tunnelling, diffusion or count of equivalent paths. Where two fragments meet, a constant is per site, and is to be multiplied by both coverages. The adsorbate's atoms vibrate harmonically on a rigid slab, with imaginary modes and those under 50 cm⁻¹ raised to that, which understates the entropy of what is loosely bound. They leave out the layer's own vibrations and the entropy of its arrangements.", "°C": [200, 300, 400], "forward": {"rev-vdW-DF2_zero_point_change_to_the_top_eV": -0.14, "rev-vdW-DF2_prefactor_over_the_top_at_300_°C_per_s": "2.4e+12", "log10_rate_constant_per_s": {"rev-vdW-DF2": [2.7, 4.4, 5.6], "r²SCAN+rVV10": [2.9, 4.6, 5.7], "optB88-vdW": [3.1, 4.7, 5.9], "RPBE": [2.6, 4.3, 5.5], "range": [0.5, 0.4, 0.4], "range_without_RPBE": [0.4, 0.3, 0.3]}}, "backward": {"rev-vdW-DF2_zero_point_change_to_the_top_eV": -0.03, "rev-vdW-DF2_prefactor_over_the_top_at_300_°C_per_s": "1.7e+13", "log10_rate_constant_per_s": {"rev-vdW-DF2": [0.3, 2.6, 4.2], "r²SCAN+rVV10": [-2.8, 0.1, 2.0], "optB88-vdW": [1.1, 3.2, 4.7], "RPBE": [2.4, 4.3, 5.7], "range": [5.2, 4.2, 3.7], "range_without_RPBE": [3.9, 3.1, 2.7]}}}, "in_rev-vdW-DF2": {"apart": {"N(CH3)2*": "N to 1 Si", "CH3NCH2*": "C to 1 Si; N to 1 Mo and 1 Si", "H*": "H to 1 Si"}, "along_the_path": {"before": {"eV_against_the_top_on_the_structures_mesh": -0.92, "parting_C6–H9_Å": 1.11, "bonded": "N to 1 Si"}, "top": {"eV_against_the_top_on_the_structures_mesh": 0.0, "parting_C6–H9_Å": 1.79, "bonded": "N to 1 Si; H to 1 Si"}, "after": {"eV_against_the_top_on_the_structures_mesh": -0.13, "parting_C6–H9_Å": 2.79, "bonded": "N to 1 Si; H to 1 Si"}}, "at_the_top": {"bonds_to_the_slab_Å": {"N5–Si(s)": [1.81], "H9–Si(s)": [1.61]}, "own_bonds_Å": {"C1–H2": 1.1, "C1–H3": 1.1, "C1–H4": 1.09, "C1–N5": 1.47, "N5–C6": 1.32, "C6–H7": 1.09, "C6–H8": 1.09}, "bader_charge_e": -0.63, "bader_charges_e": {"C1": 0.31, "H2": 0.03, "H3": 0.06, "H4": 0.06, "N5": -1.39, "C6": 0.55, "H7": 0.09, "H8": 0.12, "H9": -0.46}, "work_function_eV": {"the_layer_alone": 5.89, "with_it": 4.64}, "wavenumbers_cm-1": "179i 106 127 139 247 309 395 468 562 741 900 927 973 1088 1097 1246 1296 1400 1428 1439 1447 1531 2947 3019 3034 3067 3150", "to_the_nearest_spectators_Å": ["H9–O(l) 2.52", "N5–O(l) 2.58", "H3–O(l) 2.63"], "structure_Å": "C1 0.00 0.00 2.74; H2 -0.34 0.03 3.78; H3 -0.69 0.59 2.11; H4 1.00 0.43 2.65; N5 0.02 -1.40 2.28; C6 -1.03 -2.16 2.53; H7 -1.77 -1.82 3.25; H8 -0.96 -3.23 2.32; H9 -2.15 -2.09 1.14; Si(s) 0.91 -1.86 0.77; Si(s) -2.76 -2.59 -0.27; O(l) -4.29 -3.09 0.26; O(l) -0.19 -1.27 -0.29; O(l) -2.18 0.34 -0.04"}}, "doubts": ["Some of these results are doubtful; see the notes after them."], "notes_on_the_results": {"doubts": ["N(CH3)2*, with the layer, moves an atom of the slab by about 1.13 Å, so it doesn't simply lie on the face as that was cut.", "CH3NCH2*, with the layer, moves an atom of the slab by about 1.27 Å, so it doesn't simply lie on the face as that was cut.", "H*, with the layer, moves an atom of the slab by about 1.11 Å, so it doesn't simply lie on the face as that was cut.", "The top, with the layer, moves an atom of the slab by about 1.56 Å, so it doesn't simply lie on the face as that was cut."]}, "run_times": ["a search for a fragment's layers with the learned potential PET-MAD (104 atoms): 3,660 s on 16 vCPUs (AMD EPYC).", "anneals by molecular dynamics, and relaxations with a learned potential, and not DFT (88 atoms): 90 s on one shared H100.", "relaxations with a learned potential, and not DFT (88 atoms): 2 s on one shared H100.", "rev-vdW-DF2 relaxation of a slab in our DFT code, 5 runs (88 atoms): 62 to 191 s each on 16 vCPUs (AMD EPYC, Intel Xeon).", "rev-vdW-DF2 single point on a slab in our DFT code, with a search for lower electronic states, 4 runs (88 to 97 atoms): 37 to 594 s each on 16 vCPUs (AMD EPYC, Intel Xeon).", "a search for a fragment's poses with the learned potential PET-MAD (81 atoms): 355 s on 16 vCPUs (AMD EPYC).", "a search for a step's saddles with the learned potential PET-MAD, 2 runs (81 to 97 atoms): 612 to 1,336 s each on 16 vCPUs (AMD EPYC).", "a search for a fragment's poses among spectators with the learned potential PET-MAD (97 atoms): 645 s on 16 vCPUs (Intel Xeon).", "rev-vdW-DF2 search for a saddle and its ends in our DFT code, with the learned potential PET-MAD choosing the steps (97 atoms): 1,714 s on 16 vCPUs (Intel Xeon).", "r²SCAN+rVV10 single point on a slab in our DFT code, with a search for lower electronic states, 2 runs (88 to 97 atoms): 239 to 389 s each on 16 vCPUs (AMD EPYC, Intel Xeon).", "optB88-vdW single point on a slab in our DFT code, with a search for lower electronic states, 2 runs (88 to 97 atoms): 67 to 99 s each on 16 vCPUs (Intel Xeon).", "RPBE single point on a slab in our DFT code, with a search for lower electronic states, 2 runs (88 to 97 atoms): 57 to 70 s each on 16 vCPUs (AMD EPYC).", "rev-vdW-DF2 force constants of an adsorbate by finite differences in our DFT code, 2 runs (97 atoms): 430 to 548 s each on 16 vCPUs (AMD EPYC)."]}